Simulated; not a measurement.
{"formula": "CoSi", "space_group": "P2_13", "property": "the elastic constants, and the bulk, shear and Young's moduli", "method": {"name": "small strains, starting from the crystal as relaxed in BLYP", "program": "our DFT code", "run_in": "BLYP", "as_run": ["Our DFT code strained the relaxed crystal, in BLYP."], "in_general": "The cell is strained slightly along each independent direction, its atoms are relaxed, and the elastic constants are read from the stresses, in the ground state's own method and magnetic order. The moduli are Hill's means for a dense polycrystal at 0 K. They say how a perfect crystal gives at first, and nothing of when it yields or breaks. Our DFT code, VASP or ABINIT gives the forces and stresses, and our own scripts fit the constants to them. Outside our DFT code they also relax the atoms, and they correct VASP's stress for its cutoff."}, "notes": ["Our DFT code strained the relaxed crystal, in BLYP."], "values": {"bulk_modulus_in_GPa": 162, "shear_modulus_in_GPa": 86, "Young's_modulus_in_GPa": 220}, "structure": {"cell": {"a": 4.503}, "sites": [["Co", "4a", 0.1101, 0.1101, 0.1101], ["Si", "4a", 0.409, 0.409, 0.409]], "relaxed_in": "BLYP", "starting_structure": "a measured one from the Crystallography Open Database"}, "notes_on_the_results": {"notes": ["Elastic constants in GPa (atoms relaxed under strains of about 2%): C₁₁ = 255, C₁₂ = 116, C₄₄ = 99.3.", "A polycrystal, by Hill's mean: bulk modulus 162 GPa, shear modulus 86.2 GPa, Young's modulus 220 GPa, Poisson's ratio 0.27."]}, "run_times": {"this_calculation": ["Our DFT code, BLYP relaxation in a fixed cell for the elastic constants, 2 runs (8 atoms, 15×15×15 k-mesh): 68 s (4 steps) and 1.7 min (5 steps) on 16 vCPUs (AMD EPYC)."]}}